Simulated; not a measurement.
{"formula": "BiGa2Al(BO3)4", "space_group": "C2", "property": "effective masses", "method": {"name": "r²SCAN without spin–orbit coupling or phonons, as the bare bands' conductivity masses, averaged over each edge's carriers at 300 K", "program": "The DFT code and BoltzTraP2 26.3.1", "known_error": "Without spin–orbit coupling, masses in compounds of Tl, Pb, Bi, Po or At can be far off, and in our tests on two lead chalcogenides were about four times the measured ones or more."}, "notes": ["A carrier's mass is the harmonic mean over directions.", "The distance to the next band is the least at one k-point, among the states within 0.1 eV of the edge.", "Spin–orbit coupling on its heavy atoms can change the masses markedly.", "Coordinates of k are in the reciprocal axes of the conventional cell.", "The remaining notes are on the crystal's structure and ground state.", "With spin–orbit coupling a gap in r²SCAN is usually too narrow, so it needn't be nearer the real one than the gap without."], "structure": {"cell": {"a": 7.351, "b": 9.45, "c": 6.007, "beta": 113.42}, "sites": [["Bi", "2a", 0, -0.0005, 0], ["Ga", "4c", 0.2248, 0.2219, 0.5557], ["Al", "2a", 0, 0.554, 0], ["B", "2b", 0, 0.4998, 0.5], ["B", "2b", 0, 0.9442, 0.5], ["B", "4c", 0.222, 0.2776, 0.0556], ["O", "2b", 0, 0.0896, 0.5], ["O", "2b", 0, 0.3535, 0.5], ["O", "4c", 0.0672, 0.5717, 0.3461], ["O", "4c", 0.0919, 0.8763, 0.3731], ["O", "4c", 0.1719, 0.2013, 0.2169], ["O", "4c", 0.1975, 0.421, 0.0286], ["O", "4c", 0.1999, 0.7031, 0.0842]], "relaxed_in": "r²SCAN", "starting_structure": "a calculated one from the Materials Project"}, "values": {"electron_mass_mₑ": 1.1, "electron_masses_by_direction_mₑ": {"at 18° from c": 0.92, "along b": 1.1, "at 18° from the normal to the bc plane": 1.3}, "electron_density_of_states_mass_mₑ": 1.7, "effective_density_of_conduction_states_at_300_K_per_cm3": 5.6e+19, "conduction_bottom_at": "zone-boundary point k = (0.5, 0.5, −0.5)", "distance_to_the_next_conduction_band_eV": 0.62, "hole_mass_mₑ": 2.0, "hole_masses_by_direction_mₑ": {"along b": 1.6, "at 16° from [10−1]": 1.6, "at 4° from [101]": 4.3}, "hole_density_of_states_mass_mₑ": 3.3, "effective_density_of_valence_states_at_300_K_per_cm3": 1.5e+20, "valence_top_at": "near k = (0.72, 0, −0.63)", "distance_to_the_next_valence_band_eV": 0.54}, "ground_state": {"method": "r²SCAN", "program": "dft", "energy_above_hull_meV_per_atom": 8, "magnetic_order": "none"}, "notes_on_the_results": {"notes": ["The remaining notes are on the crystal's structure and ground state.", "Without spin–orbit coupling, a wide gap in r²SCAN of an oxide of Bi is typically within about 10% of the measured edge of absorption."]}, "run_times": {"this_property": ["r²SCAN single point with band energies, 5 runs (20 atoms, 45 k-points): from 14 s (bands at 84 k-points) to 30 s (bands at 320 k-points) on 16 vCPUs (AMD EPYC), summing to 2.0 min.", "r²SCAN single point with band energies (20 atoms, 45 k-points, bands at 1 k-point): 13 s on 4 vCPUs (AMD EPYC).", "BoltzTraP2, band interpolation and Boltzmann transport (20 atoms, 4 bands, 575 irreducible k-points): 6 s on 4 vCPUs (Intel Xeon).", "Together these used 34 vCPU-minutes."]}}